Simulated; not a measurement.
{"series": "Loss of F from SFₙ as a radical, in the gas", "what_changes": "the number of ligands, n", "about": "These values are gathered from the members' own records, and the series may have further members that aren't given here. A pair of members is compared in the methods that have both. The methods disagree on it if two put it in opposite orders, each by more than any stated margin, and it's otherwise too close to tell if one is within that margin. Signs are counted likewise. A percentage is null where the mean size is within the margin. Agreement between methods doesn't show that they're right.", "quantities": [{"quantity": "the reaction's enthalpy at 298 K, in kJ/mol", "methods_and_checks": ["Single points, in Gaussian bases, on PBE0-D3(BJ) structures, with shared vibrational and spin–orbit terms. CCSD(T) is in a triple-zeta basis, with MP2's correction to quadruple zeta. A member may never have been made. The check that follows covers only the members that are marked as within it. On 36 measured main-group bond enthalpies (nearly all to H, halogens or alkyls, and none of them to Ga or In), ωB97M-V is off by a mean of 10 kJ/mol (3.1%), and passes the marks that were set beforehand."], "members": [{"member": "SF6", "ωB97M-V": 427.4, "PBE0-D3(BJ)": 407.3, "r²SCAN-D4": 407.2, "ωB97M(2)": 427.7, "CCSD(T)": 436.9}, {"member": "SF5", "ωB97M-V": 157.7, "PBE0-D3(BJ)": 175.3, "r²SCAN-D4": 197.1, "ωB97M(2)": 154.8, "CCSD(T)": 156.8}, {"member": "SF4", "ωB97M-V": 396.3, "PBE0-D3(BJ)": 379.2, "r²SCAN-D4": 386.3, "ωB97M(2)": 392.0, "CCSD(T)": 395.5}, {"member": "SF3", "ωB97M-V": 239.5, "PBE0-D3(BJ)": 253.6, "r²SCAN-D4": 279.9, "ωB97M(2)": 234.1, "CCSD(T)": 225.5}, {"member": "SF2", "ωB97M-V": 379.0, "PBE0-D3(BJ)": 364.7, "r²SCAN-D4": 371.0, "ωB97M(2)": 371.9, "CCSD(T)": 367.1}, {"member": "SF", "ωB97M-V": 361.6, "PBE0-D3(BJ)": 350.9, "r²SCAN-D4": 358.6, "ωB97M(2)": 349.2, "CCSD(T)": 339.5}], "agreement": {"margin": 4.0, "all methods": {"on_each_member's_sign": {"agree": 6, "disagree": 0}, "on_each_pair's_order": {"agree": 15, "disagree": 0}}, "PBE0-D3(BJ) against ωB97M-V": {"on_each_member's_sign": {"agree": 6, "disagree": 0}, "on_each_pair's_order": {"agree": 15, "disagree": 0}, "mean_difference": -5.08, "mean_absolute_difference_as_percent_of_the_mean_size": 4.8, "mean_absolute_difference_in_changes_between_members_as_percent_of_their_mean_size": 15.6}, "r²SCAN-D4 against ωB97M-V": {"on_each_member's_sign": {"agree": 6, "disagree": 0}, "on_each_pair's_order": {"agree": 15, "disagree": 0}, "mean_difference": 6.43, "mean_absolute_difference_as_percent_of_the_mean_size": 6.2, "mean_absolute_difference_in_changes_between_members_as_percent_of_their_mean_size": 24.8}, "ωB97M(2) against ωB97M-V": {"on_each_member's_sign": {"agree": 6, "disagree": 0}, "on_each_pair's_order": {"agree": 15, "disagree": 0}, "mean_difference": -5.3, "mean_absolute_difference_as_percent_of_the_mean_size": 1.7, "mean_absolute_difference_in_changes_between_members_as_percent_of_their_mean_size": 4.2}, "CCSD(T) against ωB97M-V": {"on_each_member's_sign": {"agree": 6, "disagree": 0}, "on_each_pair's_order": {"agree": 15, "disagree": 0}, "mean_difference": -6.7, "mean_absolute_difference_as_percent_of_the_mean_size": 3.0, "mean_absolute_difference_in_changes_between_members_as_percent_of_their_mean_size": 11.4}}}, {"quantity": "the length of the bond that breaks, in Å", "methods_and_checks": ["Relaxed in PBE0-D3(BJ), in the DFT code. On 33 measured gas-phase bond lengths, PBE0-D3(BJ) is off by a mean of 0.009 Å (0.5%), and passes the marks that were set beforehand."], "members": [{"member": "SF6", "PBE0-D3(BJ)": 1.566}, {"member": "SF5", "PBE0-D3(BJ)": 1.605}, {"member": "SF4", "PBE0-D3(BJ)": 1.651}, {"member": "SF3", "PBE0-D3(BJ)": 1.659}, {"member": "SF2", "PBE0-D3(BJ)": 1.592}, {"member": "SF", "PBE0-D3(BJ)": 1.596}]}]}